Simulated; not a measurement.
{"material": "Hf0.5Zr0.5O2 with Gd on 6.25% of the cation sites and compensating vacancies on 1.56% of the O sites, as a (111) film at +1% biaxial strain", "wanted": "its permittivity, stiffness and piezoelectric constants", "series": ["Hf0.5Zr0.5O2 with 2 X on cation sites and 1 anion vacancy, in a cell of 32 formula units, as a (111) film at +1% strain: the element X changes", "Hf0.5Zr0.5O2 with 2 Gd on cation sites and 1 anion vacancy, in a cell of 32 formula units, as a (111) film: the strain changes", "Fluorite oxides with 2 Gd on cation sites and 1 anion vacancy, in a cell of 32 formula units, as a (111) film at +1% strain: the host changes"], "method": "Plane-wave PAW DFT in our DFT code, at 0 K, in a neutral periodic cell of 32 formula units, Hf15Zr15Gd2O63, with a smooth cutoff centred at 570 eV (510 in HSE06). Structures were searched with the learned potential PET-MAD, and relaxed on the forces of r²SCAN+rVV10. The cations are in one fixed quasi-random arrangement. Vacancies and guest anions are on the lowest sites that a search of each stress-free phase found. The search for the tetragonal phase leans against forms in which Hf and Zr lose their eighth bond, so such a form can lie lower. The film is a bulk cell with no surfaces, whose plane is held at this strain from the same composition's stress-free polar phase (positive is tensile). It can stretch and shear out of that plane. The other phases are clamped to that plane, each in the lowest of the orientations that fit it best. One that wasn't found may last in an orientation that fits less well. The 4f shell of Gd is held in the core. Values in r²SCAN, PBEsol and LDA are each relaxed again in that functional, on its own lattice. Gaps are between the last filled and the first empty level on four k-points that include Γ, after a search for lower electronic states, and HSE06's are on the r²SCAN+rVV10 structures. Optical permittivities and Born charges are by perturbation theory, on k-points that our DFT code refines. The ions' harmonic response, the stiffness and the Berry phases are by finite differences on the k-point (¼, ¼, ¼).", "definitions": "Permittivities are relative and at fixed strain, stiffnesses are at fixed field, and piezoelectric constants are the proper ones. All are those of one domain, with no part from moving walls, hopping defects or a change of phase. Axes 1, 2 and 3 are x, y and z, which lie along or near each cell's a, b and c. In the polar phase a is the long axis, and c points along the polarisation as counted from the fluorite structure. The tetragonal phase has a cell like the fluorite's, and its fourfold axis is that of its largest shift, which is usually a. d33f is along the normal of the film, with the plane across it clamped. A mean is a third of the trace. Stiffnesses are the slopes of the stress in the strained state, and C13 is that of σ3. The effective polar frequency is that at which one vibration with all the Born charges' strength would give the ions' part of the permittivity. The shifts are means along axis 3, for a field or a strain along it, and linearity is tested only there. Coordinations are Hoppe's effective ones.", "known_errors": ["Mean errors of r²SCAN+rVV10 against measurements at room temperature, with marks that were set beforehand: monoclinic and polar fluorites' static permittivity, 17% on 4 values (mark 25%); bulk yttria-stabilised zirconia's static permittivity, 21% on 4 values (mark 20%) and 44% on 1 change with doping, which misses; doped tetragonal and cubic films' static permittivity, 41% on 6 values (mark 25%), which misses; yttria-stabilised zirconia's optical permittivity, 9% on 1 value (mark 10%).", "For HfO2 and its alloys alone, the sizes were off by these amounts: static permittivity −31 to +145% (8 values).", "For ZrO2 and its alloys alone, the sizes were off by these amounts: static permittivity −11 to +27% (6 values); optical permittivity +9% (1 value).", "Laboratories differ by up to about half on these permittivities. Stiffnesses, piezoelectric constants, strained films and uncompensated vacancies weren't checked against measurements.", "Against denser k-meshes, in one or two doped cells, the semilocal permittivities, stiffnesses and e33 moved by 0.2% at most, and the shears' e by under 2%, but the one k-point splits tetragonal HfO2's two equal principal values by up to 6%.", "In 16 polar cells VASP, along our DFT code's patterns of shifts, differed on average by 2.9% in the ions' part of ε33, 3.7% in e33 and 0.6% in C33.", "In 3 doped hafnias, the standard deviation between two or three quasi-random arrangements was 0 to 2% in the monoclinic phase's mean static permittivity, 1 to 5% in the polar one's, 18 to 39% in the tetragonal one's and 7 to 43% in e33.", "In 5 doped zirconias, the standard deviation between two or three quasi-random arrangements was 0 to 1% in the monoclinic phase's mean static permittivity, 1 to 10% in the polar one's, 2 to 7% in the tetragonal one's and 3 to 32% in e33."], "doubts": ["Some of these results are doubtful; see the notes after them."], "phases": {"polar orthorhombic (Pca2₁)": {"mean_static_permittivity": {"r²SCAN+rVV10": 24.3, "r²SCAN": 25.2, "PBEsol": 25.8, "LDA": 24.2}, "static_permittivity_normal_to_the_film": {"r²SCAN+rVV10": 23.4, "r²SCAN": 24.2, "PBEsol": 24.8, "LDA": 23.5}, "static_permittivity_11_22_33": {"r²SCAN+rVV10": [20.7, 25.6, 26.7], "r²SCAN": [21.2, 26.8, 27.8], "PBEsol": [22.0, 27.6, 27.7], "LDA": [20.7, 25.8, 26.1]}, "mean_optical_permittivity": {"r²SCAN+rVV10": 4.83, "r²SCAN": 4.81, "PBEsol": 5.25, "LDA": 5.26}, "e33_C_per_m2": {"r²SCAN+rVV10": -1.38, "r²SCAN": -1.25, "PBEsol": -1.25, "LDA": -1.39}, "e31_C_per_m2": {"r²SCAN+rVV10": -1.67, "r²SCAN": -2.02, "PBEsol": -1.57, "LDA": -1.12}, "e32_C_per_m2": {"r²SCAN+rVV10": -1.7, "r²SCAN": -1.71, "PBEsol": -1.58, "LDA": -1.5}, "e15_C_per_m2": {"r²SCAN+rVV10": -0.25, "r²SCAN": -0.33, "PBEsol": -0.25, "LDA": -0.13}, "e24_C_per_m2": {"r²SCAN+rVV10": 0.66, "r²SCAN": 0.64, "PBEsol": 0.71, "LDA": 0.75}, "d33f_pm_per_V": {"r²SCAN+rVV10": -1.62, "r²SCAN": -1.69, "PBEsol": -1.25, "LDA": -0.88}, "C11_C22_C33_GPa": {"r²SCAN+rVV10": [342, 373, 369], "r²SCAN": [315, 371, 370], "PBEsol": [330, 360, 357], "LDA": [369, 380, 372]}, "C23_C13_C12_GPa": {"r²SCAN+rVV10": [119, 101, 130], "r²SCAN": [117, 91, 118], "PBEsol": [118, 101, 128], "LDA": [126, 119, 149]}, "C44_C55_C66_GPa": {"r²SCAN+rVV10": [83, 74, 110], "r²SCAN": [81, 67, 104], "PBEsol": [77, 68, 104], "LDA": [82, 77, 113]}, "gap_eV": {"r²SCAN+rVV10": 3.79, "r²SCAN": 3.85, "PBEsol": 3.39, "LDA": 3.36, "HSE06": 4.89}, "lattice_constants_A": {"r²SCAN+rVV10": [5.286, 5.081, 5.114], "r²SCAN": [5.302, 5.094, 5.129], "PBEsol": [5.276, 5.075, 5.108], "LDA": [5.228, 5.038, 5.065]}, "what_explains_them_in_r²SCAN+rVV10": {"angles_deg": [90.7, 90.7, 90.7], "volume_per_cation_site_A3": 34.33, "density_g_per_cm3": 8.114, "by_element": {"Gd": {"coordination": 6.4, "bond_A": 2.303, "bader_charge_e": 2.2, "mean_born_charge_e": 4.03, "shift_against_O_pm_per_MV_per_cm": 1.2, "shift_against_O_pm_per_percent_of_strain": -1.95}, "Hf": {"coordination": 6.7, "bond_A": 2.137, "bader_charge_e": 2.73, "mean_born_charge_e": 5.22, "shift_against_O_pm_per_MV_per_cm": 0.89, "shift_against_O_pm_per_percent_of_strain": -1.02}, "Zr": {"coordination": 6.5, "bond_A": 2.147, "bader_charge_e": 2.69, "mean_born_charge_e": 5.29, "shift_against_O_pm_per_MV_per_cm": 0.95, "shift_against_O_pm_per_percent_of_strain": -1.0}, "O": {"coordination": 3.4, "bond_A": 2.147, "bader_charge_e": -1.36, "mean_born_charge_e": -2.63}}, "mean_stress_in_the_plane_GPa": 3.6, "anions'_mean_polar_shift_A": 0.265, "vacancies'_and_guest_anions'_sites": [{"what": "anion vacancy", "bonded_sites": ["Gd", "Hf", "Zr"], "nearest_dopant_A": 2.0}], "effective_polar_frequency_per_cm": 290, "ions'_part_of_the_permittivity_33": {"linear": 22.0, "between fields of ±1 MV/cm": 22.0}, "with_the_ions_clamped": {"e33_C_per_m2": 0.59, "C33_GPa": 418}, "ions'_part_of_e33_C_per_m2": {"linear": -1.97, "between strains of ±0.5%": -1.97}}}, "tetragonal (P4₂/nmc)": {"orientation": "It has its fourfold axis at about 55° to the film's normal.", "mean_static_permittivity": {"r²SCAN+rVV10": 37.9, "r²SCAN": 39.6, "PBEsol": 39.6, "LDA": 40.4}, "static_permittivity_normal_to_the_film": {"r²SCAN+rVV10": 33.9, "r²SCAN": 37.2, "PBEsol": 35.7, "LDA": 32.9}, "static_permittivity's_principal_values": {"r²SCAN+rVV10": [20.1, 42.0, 51.7], "r²SCAN": [20.0, 48.8, 50.1], "PBEsol": [21.2, 45.1, 52.4], "LDA": [22.5, 39.7, 58.9]}, "mean_optical_permittivity": {"r²SCAN+rVV10": 4.84, "r²SCAN": 4.8, "PBEsol": 5.26, "LDA": 5.3}, "gap_eV": {"r²SCAN+rVV10": 4.54, "r²SCAN": 4.59, "PBEsol": 4.07, "LDA": 4.0, "HSE06": 5.69}, "lattice_constants_A": {"r²SCAN+rVV10": [5.111, 5.115, 5.209], "r²SCAN": [5.118, 5.131, 5.234], "PBEsol": [5.101, 5.11, 5.199], "LDA": [5.07, 5.064, 5.138]}, "share_of_Hf_and_Zr_with_eight_bonds_of_those_that_vacancies_allow": {"r²SCAN+rVV10": 0.61, "r²SCAN": 0.57, "PBEsol": 0.57, "LDA": 0.69}, "what_explains_them_in_r²SCAN+rVV10": {"angles_deg": [89.2, 91.6, 92.3], "volume_per_cation_site_A3": 34.0, "density_g_per_cm3": 8.192, "by_element": {"Gd": {"coordination": 7.7, "bond_A": 2.355, "bader_charge_e": 2.22, "mean_born_charge_e": 4.03, "shift_against_O_pm_per_MV_per_cm": 0.53}, "Hf": {"coordination": 6.3, "bond_A": 2.122, "bader_charge_e": 2.72, "mean_born_charge_e": 5.2, "shift_against_O_pm_per_MV_per_cm": 0.59}, "Zr": {"coordination": 6.7, "bond_A": 2.161, "bader_charge_e": 2.7, "mean_born_charge_e": 5.38, "shift_against_O_pm_per_MV_per_cm": 0.65}, "O": {"coordination": 3.3, "bond_A": 2.15, "bader_charge_e": -1.36, "mean_born_charge_e": -2.65}}, "mean_stress_in_the_plane_GPa": 1.6, "anions'_mean_tetragonal_shift_along_a_b_c_A": [0.02, 0.04, 0.25], "vacancies'_and_guest_anions'_sites": [{"what": "anion vacancy", "bonded_sites": ["Hf", "Hf", "Hf", "Zr"], "nearest_dopant_A": 4.3}], "effective_polar_frequency_per_cm": 223, "ions'_part_of_the_permittivity_33": {"linear": 15.6, "between fields of ±1 MV/cm": 15.7}}}, "monoclinic (P2₁/c)": {"not_found": "It relaxed to a structure nearer to the polar phase. It ended 0.17 Å rms from the pure polar phase, with 0 atoms over 0.7 Å from its sites, and 18% of the way to the tetragonal phase."}}, "changes": {"from": "Hf0.5Zr0.5O2 with Gd on 6.25% of the cation sites and compensating vacancies on 1.56% of the O sites, as a (111) film at 0% biaxial strain", "the polar phase's static permittivity normal to the film": {"r²SCAN+rVV10": 0.5, "r²SCAN": 0.6, "PBEsol": 0.6, "LDA": 0.6, "methods_agree_on_the_sign": "yes"}, "the polar phase's e33, in C/m²": {"r²SCAN+rVV10": 0.07, "r²SCAN": 0.02, "PBEsol": 0.08, "LDA": 0.14, "methods_agree_on_the_sign": "yes"}, "the polar phase's d33 with its plane clamped, in pm/V": {"r²SCAN+rVV10": 0.75, "r²SCAN": 0.76, "PBEsol": 0.85, "LDA": 0.92, "methods_agree_on_the_sign": "yes"}, "the tetragonal phase's static permittivity normal to the film, with its fourfold axis at about 55° to the film's normal": {"r²SCAN+rVV10": -3.4, "r²SCAN": -3.4, "PBEsol": -3.6, "LDA": -1.6, "methods_agree_on_the_sign": "yes", "note": "In at least one method the other case's tetragonal cell is far from its pure phase."}}, "r²SCAN+rVV10_structure_of_the_polar_phase": {"cell_A": [[10.571, -0.055, -0.062], [-0.072, 10.162, -0.062], [-0.072, -0.055, 10.229]], "fractional_positions": {"Gd": "0.9890 0.9945 0.9972; 0.7629 0.4918 0.7442", "Hf": "0.9847 0.9898 0.5012; 0.0194 0.7579 0.2489; 0.9844 0.4899 0.4967; 0.0148 0.2593 0.7494; 0.7363 0.7591 0.4975; 0.7344 0.2553 0.4984; 0.4965 0.7620 0.7395; 0.5141 0.7580 0.2481; 0.4858 0.4892 0.0040; 0.4872 0.4876 0.5046; 0.5151 0.2549 0.7505; 0.2668 0.9926 0.2488; 0.2361 0.7559 0.0000; 0.2335 0.7584 0.4976; 0.2336 0.2617 0.0040", "Zr": "0.0178 0.7540 0.7462; 0.9862 0.4900 0.0002; 0.0164 0.2600 0.2501; 0.7648 0.9892 0.7450; 0.7676 0.9955 0.2563; 0.7393 0.7674 0.0177; 0.7657 0.4927 0.2509; 0.7351 0.2578 0.0019; 0.4836 0.9911 0.9979; 0.4835 0.9927 0.4976; 0.5147 0.2587 0.2496; 0.2596 0.9939 0.7509; 0.2685 0.4892 0.7513; 0.2686 0.4936 0.2533; 0.2339 0.2563 0.5006", "O": "0.8527 0.8457 0.8696; 0.8846 0.8534 0.6232; 0.8671 0.8561 0.3777; 0.8797 0.8509 0.1341; 0.9391 0.5937 0.8237; 0.8269 0.5951 0.5542; 0.9375 0.5892 0.3136; 0.8120 0.5883 0.0575; 0.8721 0.3443 0.8772; 0.8859 0.3532 0.6208; 0.8632 0.3572 0.3751; 0.8848 0.3622 0.1276; 0.9288 0.0886 0.8004; 0.8131 0.0841 0.5613; 0.9359 0.0919 0.3245; 0.8112 0.0971 0.0825; 0.6104 0.8583 0.8747; 0.6285 0.8869 0.6243; 0.6135 0.8899 0.3762; 0.6327 0.8994 0.1281; 0.5880 0.6426 0.6001; 0.6842 0.6620 0.3203; 0.5724 0.6565 0.0756; 0.6108 0.3876 0.8781; 0.6279 0.3787 0.6184; 0.6163 0.3958 0.3749; 0.6338 0.3933 0.1258; 0.6768 0.1478 0.8274; 0.5692 0.1514 0.5763; 0.6798 0.1593 0.3243; 0.5630 0.1595 0.0722; 0.3604 0.8565 0.8710; 0.3791 0.8591 0.6192; 0.3628 0.8562 0.3704; 0.3880 0.8569 0.1216; 0.4505 0.5924 0.8288; 0.3306 0.5996 0.5793; 0.4374 0.5956 0.3316; 0.3233 0.5937 0.0753; 0.3654 0.3565 0.8761; 0.3859 0.3565 0.6267; 0.3673 0.3592 0.3781; 0.3838 0.3574 0.1267; 0.4315 0.0878 0.8200; 0.3170 0.0927 0.5726; 0.4331 0.0918 0.3222; 0.3166 0.0901 0.0705; 0.1201 0.8819 0.8677; 0.1339 0.8932 0.6198; 0.1151 0.8939 0.3750; 0.1428 0.8860 0.1289; 0.1905 0.6526 0.8233; 0.0756 0.6545 0.5700; 0.1843 0.6586 0.3231; 0.0682 0.6609 0.0705; 0.1181 0.3918 0.8765; 0.1355 0.3937 0.6264; 0.1167 0.3939 0.3764; 0.1379 0.4025 0.1265; 0.1771 0.1553 0.8292; 0.0681 0.1582 0.5721; 0.1852 0.1582 0.3220; 0.0728 0.1745 0.0784"}}, "notes_on_the_results": {"doubts": ["In every method the tetragonal cell has distorted with the cell's own period, and only 57 to 69% of the Hf and Zr that could have eight bonds keep them. That can halve its permittivity."]}, "run_times": ["one phase's search with PET-MAD, and its r²SCAN+rVV10 relaxations in our DFT code, 3 runs (95 atoms): 1,037 to 1,419 s each on 4 vCPUs (AMD EPYC).", "one phase's search with PET-MAD, and its r²SCAN+rVV10 relaxations in our DFT code, 3 runs (95 atoms): 1,572 to 1,652 s each on 8 vCPUs (AMD EPYC).", "one phase's r²SCAN+rVV10 relaxations in our DFT code as a clamped film, with starts and steps from PET-MAD, 3 runs (95 atoms): 203 to 2,364 s each on 8 vCPUs (AMD EPYC, Intel Xeon).", "r²SCAN+rVV10 relaxations and responses to fields and strains, for 2 phases, in our DFT code (95 atoms): 4,534 s on 16 vCPUs (Intel Xeon).", "the phases relaxed again in r²SCAN, in our DFT code, with steps from PET-MAD (95 atoms): 345 s on 8 vCPUs (Intel Xeon).", "r²SCAN relaxations and responses to fields and strains, for 2 phases, in our DFT code (95 atoms): 1,271 s on 16 vCPUs (AMD EPYC).", "the phases relaxed again in PBEsol, in our DFT code, with steps from PET-MAD (95 atoms): 133 s on 8 vCPUs (AMD EPYC).", "PBEsol relaxations and responses to fields and strains, for 2 phases, in our DFT code (95 atoms): 1,382 s on 16 vCPUs (AMD EPYC).", "the phases relaxed again in LDA, in our DFT code, with steps from PET-MAD (95 atoms): 260 s on 8 vCPUs (AMD EPYC 9755).", "LDA relaxations and responses to fields and strains, for 2 phases, in our DFT code (95 atoms): 1,042 s on 16 vCPUs (Intel Xeon).", "HSE06 single points in our DFT code, with a search for lower electronic states (95 atoms): 565 s on 16 vCPUs (AMD EPYC)."]}